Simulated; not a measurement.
{"formula": "MgV2O2F6", "space_group": "C2", "property": "magnetic ground state among collinear orders", "method": {"name": "r²SCAN+U (U = 1 eV on V)", "program": "dft", "known_error": "On oxides and halides with a U in our tests, it told rightly whether a magnet has a net moment or is an antiferromagnet in 158 of 184, missed measured ordered moments by 0.3 μB on average, and gave an order to 10 of 11 that really have none. Its competing phases and elements may have used any of our builds. Put on one zero, their energies agreed within 0.13 meV per atom in nine of ten, but about one magnetic run in fifty ended in another state."}, "notes": ["The moments are spins alone, and a site's is that within a sphere whose radius is about 0.4 of its atom's shortest bond.", "In our tests on five chlorides and bromides, the gap in r²SCAN with a U was up to 1.5 eV too narrow. We have tested no fluoride, whose gap may be several eV too narrow.", "A U can give moments to a compound with one d electron that really has none, as it does the metal SrVO₃, and VO₂, whose ions really pair."], "caution": "Some of these results are doubtful; see the notes after them.", "values": {"magnetic_order": "ferromagnetic", "kind_of_order_is_decided_in_this_method": false, "net_moment_μB_per_formula_unit": 2.0, "magnetisation_T": 0.17, "site_moments_μB": {"V": 0.78, "O": -0.14}, "list_of_orders": [{"order": "spins opposed in none of the V–V pairs at 3.42 Å, none at 3.74 Å and all at 5.10 Å", "energy_meV_per_magnetic_atom": 0.0}, {"order": "parallel spins", "energy_meV_per_magnetic_atom": 0}, {"order": "spins opposed in none of the V–V pairs at 3.42 Å, half at 3.74 Å and half at 5.10 Å", "energy_meV_per_magnetic_atom": 1.5}, {"order": "spins opposed in none of the V–V pairs at 3.42 Å, all at 3.74 Å and all at 5.10 Å", "energy_meV_per_magnetic_atom": 2.9}, {"order": "spins opposed in all of the V–V pairs at 3.42 Å, none at 3.74 Å and all at 5.10 Å", "energy_meV_per_magnetic_atom": 40}]}, "structure": {"cell": {"a": 13.388, "b": 4.59, "c": 4.718, "beta": 106.05}, "sites": [["Mg", "2a", 0, 0, 0], ["V", "4c", 0.196, 0.4892, 0.2331], ["O", "4c", 0.2049, 0.2578, 0.5045], ["F", "4c", 0.0852, 0.7399, 0.273], ["F", "4c", 0.0919, 0.2909, 0.9334], ["F", "4c", 0.2015, 0.7887, 0.9177]], "relaxed_in": "r²SCAN+U (U = 1 eV on V)", "starting_structure": "a calculated one from the Materials Project"}, "ground_state": {"method": "r²SCAN+U", "program": "dft", "energy_above_hull_meV_per_atom": 90}, "notes_on_the_results": {"notes": ["By their coarse meshes of k-points, the list's energies can be several meV off.", "Another structure of this formula, one from the Materials Project in space group P1, lies 28 meV per atom below the crystal.", "The magnetic order is undecided, since the lowest states are too close to rank with confidence. One of them has opposed spins and no net moment, and the values are for another. The pairs that O bridges at over 140° are V–O–V at 3.42 Å (142°).", "This is the lowest state found from 11 collinear starts. The list's distances and energies, per V, are from rougher runs with fewer k-points, on the structure relaxed from parallel spins. With the full k-points, and relaxed only where that promised a gain, the best other state lies within 0.1 meV per V of it. In the rougher runs, an opposed order at +2.9 meV per V has a gap in r²SCAN+U that is 0.09 eV wider than parallel spins'. The list leaves out further states, from +2.9 up.", "The electrons with a U may settle in several states, and this is the lowest that a search found in this cell."]}}